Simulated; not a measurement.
{"material": "amorphous Al₀.₈Sn₀.₂O₁.₃₇N₀.₁₅ on GaN", "family": "amorphous insulators on GaN and silicon carbide", "design": {"channel": "GaN", "host": "Al", "guest": "Sn", "share": 0.2, "nitrogen": 0.1}, "what": "band alignment of amorphous Al₀.₈Sn₀.₂O₁.₃₇N₀.₁₅ on GaN(0001)", "method": "The line-up is the mean of 10 stacks in r²SCAN, and the insulator's edges are the median of 6 vibrating cells in dielectric-dependent PBE0. All were quenched with the learned potential PET-MAD. The channel's edges are HSE06's, with spin–orbit coupling. The code is our DFT code, but for the channel's lattice and spin–orbit shift and the permittivity, which are VASP's. The interfaces are abrupt, with no interlayer. A stack has a gap if r²SCAN gives it over 0.3 eV at its one k-point. The others are averaged in, and the barriers are unsound if they are the majority. The optical permittivity is from r²SCAN in VASP.", "check_against_measurements": {"summary": "Barriers for holes were compared with 18 photoemission values from three groups, mostly of simple oxides on GaN. A change of insulator within one group's values was 0.63 eV off, against 1.03 eV for predicting no change, but among the metal oxides alone it was hardly better than predicting no change. Barriers for electrons failed the same check (1.6 eV off, no better than no change), and oxynitrides, the interface's own dipole and the other properties are unchecked.", "properties": {"barrier for holes": {"bar": "missed, with an error in a change of 0.63 eV, where 0.5 was allowed and predicting no change gives 1.03", "least_change_taken_as_resolved": "0.65 eV"}}, "failed": {"barrier for electrons": "an error in a change of 1.63 eV, against a bar of 0.50 and 1.60 for predicting no change"}}, "known_limit": "Against 12 measured cases on GaN and SiC, ten of this method's conduction edges were within about 0.8 eV, as often high as low. MgO's was about 3 eV too low, and that of an oxide of Al and Ti 1.5 eV too high. So a change in the barrier for electrons between insulators was no better than predicting none.", "caveats": ["By our own rule, a cell is partly crystallised if its cations' strongest Bragg peak is over half a perfect crystal's. Glassy ones have 0.15 to 0.4 of it, and some lie between.", "The hybrid's gaps of these glasses can miss those of real films by about 2 eV either way. Silica's is 9.9 eV against a measured 8.9 (Afanas'ev and Stesmans, 2000), and MgO's barriers on GaN are 2.3 eV for holes and 0.1 for electrons, against a measured 1.2 and 2.8 (Supardan and colleagues, 2019)."], "against_photoemission": "This very pair wasn't compared. In the check's Al₂O₃ on GaN, the insulator's conduction edge over the channel's valence edge is 0.13 eV above the median of 3 series of measurements (whose values span 0.8 eV), and the barrier for holes is within 0.1 eV of the median of 2 series of measurements (whose values span 0.8 eV). Nitrogen moves the valence edge, and this design may miss by another amount.", "percent_of_stacks_with_a_gap": 100.0, "channel_gap_ev": 3.154, "values": {"electron_barrier_ev": 0.868, "hole_barrier_ev": 0.832, "insulator_gap_ev": 4.854}, "standard_errors_of_sampling": {"electron_barrier_ev": 0.171, "hole_barrier_ev": 0.119, "insulator_gap_ev": 0.158}, "partly_crystallised_but_counted_with_the_rest": {"stacks": "0 of 10", "cells_of_the_glass": "0 of 6"}, "definitions": "The barrier for holes is the channel's valence edge less the insulator's, and that for electrons is the insulator's conduction edge less the channel's. By our own rule, the glass's valence edge passes over one filled level for every 20 anions, which in oxides usually puts it 0.2 to 0.7 eV under the highest, and with nitrogen can put it further. Its conduction edge passes over up to as many empty levels that are spread over fewer than ten atoms.", "run_times": ["r²SCAN and HSE06 on the channel's crystal in our DFT code (4 atoms): 11 s on 16 vCPUs (Intel Xeon).", "melt, quench and vibrations of the glass with PET-MAD, 6 runs (126 atoms): 1,376 to 3,179 s each on 4 vCPUs (AMD EPYC, Intel Xeon).", "r²SCAN relaxation of the glass in our DFT code, 6 runs (126 atoms): 186 to 390 s each on 16 vCPUs (Intel Xeon).", "levels of the glass in our DFT code, once with HSE06 and twice with dielectric-dependent PBE0, 6 runs (126 atoms): 310 to 476 s each on 16 vCPUs (Intel Xeon).", "melt and quench of the insulator on the channel with PET-MAD, 10 runs (303 atoms): 723 to 2,277 s each on 16 vCPUs (AMD EPYC, Intel Xeon).", "r²SCAN relaxation of the stack in our DFT code, 10 runs (393 atoms): 369 to 1,063 s each on 16 vCPUs (Intel Xeon)."]}